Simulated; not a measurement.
{"formula": "TeCl4", "space_group": "C2/c", "property": "relaxed structure and ground state", "method": {"name": "PBEsol", "program": "dft", "in_general": "The crystal is relaxed with density functional theory in a plane-wave PAW code, using PBEsol, a GGA functional, with spin. DFT starts from a learned potential's guess (PET-MAD or PET-OMat) where that lies near the starting structure, and from the starting structure too where the guess goes far. A few collinear magnetic orders are tried wherever a moment survives, and the relaxation keeps the starting symmetry unless such an order lowers it. All this is at 0 K, for perfectly ordered crystals, without zero-point energy, spin–orbit coupling, a Hubbard U or long-range dispersion forces."}, "structure": {"cell": {"a": 17.648, "b": 10.708, "c": 15.751, "beta": 116.11}, "sites": [["Te", "8f", 0.0008, 0.2352, 0.3866], ["Te", "8f", 0.1352, 0.4806, 0.8155], ["Cl", "8f", 0.0005, 0.4957, 0.8724], ["Cl", "8f", 0.001, 0.016, 0.3753], ["Cl", "8f", 0.1077, 0.2437, 0.0655], ["Cl", "8f", 0.111, 0.2445, 0.5404], ["Cl", "8f", 0.1225, 0.2508, 0.31], ["Cl", "8f", 0.1253, 0.2611, 0.8086], ["Cl", "8f", 0.2342, 0.4925, 0.7534], ["Cl", "8f", 0.2358, 0.4867, 0.9749]], "relaxed_in": "PBEsol", "starting_structure": "a measured one from the Crystallography Open Database", "before_relaxation": {"space_group": "C2/c", "cell": {"a": 17.076, "b": 10.404, "c": 15.252, "beta": 116.82}, "sites": [["Te", "8f", 0.0026, 0.233, 0.3911], ["Te", "8f", 0.1421, 0.4726, 0.819], ["Cl", "8f", 0.0004, 0.4872, 0.8784], ["Cl", "8f", 0.0009, 0.0115, 0.3774], ["Cl", "8f", 0.1064, 0.2408, 0.0585], ["Cl", "8f", 0.1166, 0.2384, 0.5472], ["Cl", "8f", 0.1334, 0.2482, 0.3156], ["Cl", "8f", 0.1339, 0.2503, 0.8107], ["Cl", "8f", 0.2426, 0.4855, 0.7566], ["Cl", "8f", 0.2451, 0.4745, 0.9826]]}}, "values": {"volume_Å3_per_atom": 33.41, "density_g_per_cm3": 2.68, "formation_energy_eV_per_atom": -0.677, "band_gap_eV": 3.08, "least_direct_gap_eV": 3.13, "magnetic_order": "none"}, "measured": ["Measured at an unlisted temperature: a = 17.076 Å, b = 10.404 Å, c = 15.252 Å and β = 116.82° (Buss and Krebs, Inorganic Chemistry 10, 2795, 1971; COD 4344202). The relaxed volume is 10.5% larger. In the measured cell, the relaxed fractional coordinates put every atom within 0.20 Å of its measured place."], "notes_on_the_results": {"notes": ["Relaxed TeCl₄: space group C2/c, 40 atoms in the primitive cell, 33.41 Å³ per atom, 2.68 g/cm³", "Neighbours: Te1 and Te2 have 6 Cl (3 at 2.35 to 2.36 and 3 at 2.88 to 2.90 Å) [TeCl₃ trigonal pyramid]. Cl1 and Cl5 have 3 Te at 2.88 to 2.90 Å. Cl2, Cl3, Cl4, Cl6, Cl7 and Cl8 have 1 Te at 2.35 to 2.36 Å.", "The strongest bonds, judged by their lengths, form separate Te₄Cl₁₆ groups, and the shortest contact between those is Cl–Cl at 3.88 Å.", "Formation energy: −0.677 eV per atom, from trigonal Te (space group P3_121) and Cl₂ molecules.", "Magnetism: no moments survive from a start with parallel spins.", "Band gap (PBEsol): 3.08 eV, indirect, from a point near k = (0.68, 0, −0.36) to the zone-boundary point k = (0.5, 0.5, 0). The least direct gap is 3.13 eV, at the zone-boundary point k = (0.5, 0.5, 0). Here k is in the reciprocal axes of the conventional cell."]}, "run_times": {"this_calculation": ["The learned potential PET-MAD, first guess at the structure, which DFT may not use (40 atoms): 17 s on 4 vCPUs (AMD EPYC).", "PBEsol single point (40 atoms, 15 k-points, spin-polarised): 16 s on 16 vCPUs (AMD EPYC).", "PBEsol relaxation, 2 runs (40 atoms): 16 s (45 k-points, 2 steps) and 28 s (15 k-points, 9 steps) on 16 vCPUs (AMD EPYC).", "PBEsol single point with band energies, 3 runs (40 atoms, 15 k-points): from 15 s (bands at 15 k-points) to 51 s (bands at 36 k-points) on 16 vCPUs (AMD EPYC), summing to 1.8 min.", "Together these used 46 vCPU-minutes."]}}